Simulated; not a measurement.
{"formula": "NiSiTe", "space_group": "Pca2_1", "property": "Seebeck coefficient against doping and temperature", "of": {"carriers": "electrons"}, "method": {"name": "Boltzmann equation at a constant relaxation time, on r²SCAN's bands with spin–orbit coupling", "program": "The DFT code and BoltzTraP2 26.3.1", "known_error": "In our tests on six undoped semimetals at 300 K, it had the wrong sign in four, and missed the measured coefficients by 9 to 177 μV/K. In later tests with the DFT code on ScAs and WSi₂, whose bands overlap by over 1 eV, it had the right signs, and missed their small coefficients by up to 7 μV/K. Our only test on a doped crystal whose bands overlap by over 0.1 eV in r²SCAN was Cu₃SbSe₄, which is really a semiconductor, and there it missed measured coefficients by up to 340 μV/K."}, "notes": ["BoltzTraP2 interpolated the bands from 791 k-points that symmetry leaves distinct, and misses further points near the edges by about 5 meV.", "Each mass is that of one parabolic band with as many electrons and the same conductivity or Seebeck coefficient. Those are of the electrons alone, and count the undoped crystal's own among them.", "The values without an axis are for grains of all orientations side by side.", "While one sign of carrier conducts, the coefficient depends on how the relaxation time changes with energy, and not on its length. The second set of values has scattering in proportion to the density of states, which in doped crystals missed measurements by more, nearly always falling short, and sometimes had the wrong sign. Among undoped semimetals it had the measured sign in CoSi, NbP, NbAs, TaAs and ScAs, but on r²SCAN's bands not in Fe₂VAl.", "Doping only moves the Fermi level in the static crystal's bands, which is crude at 10²¹ per cm³. Phonon drag and polarons are left out, and whether the crystal can be so doped or so heated isn't calculated."], "caution": "Some of these results are doubtful; see the notes after them.", "structure": {"cell": {"a": 5.945, "b": 6, "c": 5.943}, "sites": [["Ni", "4a", 0.018, 0.2263, 0], ["Si", "4a", 0.1302, 0.1108, 0.364], ["Te", "4a", 0.1222, 0.6376, 0.1175]], "relaxed_in": "r²SCAN", "starting_structure": "a guess, made by putting other elements into a known structure and scaling its cell"}, "values": {"net_doping_per_cm3": [1e+18, 1e+19, 1e+20, 1e+21], "seebeck_coefficient_microvolt_per_K": {"300 K": [40, 40, 35, -26], "600 K": [65, 64, 58, -39], "900 K": [65, 65, 58, -37]}, "seebeck_coefficient_with_scattering_by_density_of_states_microvolt_per_K": {"300 K": [-4, -5, -6, 0], "600 K": [-7, -7, -9, -7], "900 K": [-5, -6, -7, -9]}, "seebeck_coefficient_by_axis_microvolt_per_K": {"a": {"300 K": [39, 39, 35, -19], "600 K": [61, 61, 56, -26], "900 K": [63, 63, 58, -20]}, "b": {"300 K": [47, 46, 42, -30], "600 K": [78, 78, 72, -47], "900 K": [79, 79, 72, -44]}, "c": {"300 K": [36, 35, 29, -30], "600 K": [56, 56, 47, -47], "900 K": [54, 53, 45, -48]}}, "conductivity_over_relaxation_time_1e18_per_ohm_m_s": {"300 K": [44, 43, 40, 43], "600 K": [49, 48, 46, 45], "900 K": [56, 55, 53, 51]}, "conductivity_over_relaxation_time_by_axis_1e18_per_ohm_m_s": {"a": {"300 K": [53, 53, 49, 47], "600 K": [58, 58, 55, 49], "900 K": [64, 64, 61, 55]}, "b": {"300 K": [39, 39, 35, 35], "600 K": [44, 43, 40, 38], "900 K": [51, 51, 48, 45]}, "c": {"300 K": [38, 38, 36, 46], "600 K": [44, 44, 42, 48], "900 K": [52, 52, 50, 54]}}, "undoped_seebeck_coefficient_microvolt_per_K": {"300 K": 40, "600 K": 65, "900 K": 65}, "undoped_seebeck_coefficient_with_scattering_by_density_of_states_microvolt_per_K": {"300 K": -4, "600 K": -7, "900 K": -5}, "undoped_seebeck_coefficient_by_axis_microvolt_per_K": {"a": {"300 K": 39, "600 K": 61, "900 K": 64}, "b": {"300 K": 47, "600 K": 78, "900 K": 79}, "c": {"300 K": 36, "600 K": 56, "900 K": 54}}, "undoped_conductivity_over_relaxation_time_1e18_per_ohm_m_s": {"300 K": 44, "600 K": 49, "900 K": 56}, "undoped_conductivity_over_relaxation_time_by_axis_1e18_per_ohm_m_s": {"a": {"300 K": 53, "600 K": 58, "900 K": 64}, "b": {"300 K": 39, "600 K": 44, "900 K": 51}, "c": {"300 K": 38, "600 K": 44, "900 K": 52}}, "undoped_carriers_of_each_sign_per_cm3": {"300 K": 3e+20, "600 K": 3.7e+20, "900 K": 4.8e+20}, "fermi_level_above_the_conduction_band_bottom_eV": {"300 K": [0.23, 0.23, 0.25, 0.45], "600 K": [0.25, 0.25, 0.26, 0.44], "900 K": [0.27, 0.27, 0.28, 0.43]}, "conductivity_mass_in_electron_masses": {"300 K": [0.56, 0.56, 0.56, 0.66], "600 K": [0.58, 0.58, 0.59, 0.67], "900 K": [0.62, 0.62, 0.62, 0.69]}, "seebeck_mass_in_electron_masses": {"300 K": [0.75, 0.75, 0.76, 0.92], "600 K": [0.77, 0.77, 0.78, 1.0], "900 K": [0.86, 0.87, 0.88, 1.1]}, "highest_power_factor_over_relaxation_time_1e10_W_per_m_K2_s": {"300 K": 2.9, "600 K": 7.0, "900 K": 7.0}, "doping_at_that_power_factor_per_cm3": {"300 K": 1e+21, "600 K": 1e+21, "900 K": 1e+21}, "seebeck_coefficient_at_that_power_factor_microvolt_per_K": {"300 K": -26, "600 K": -39, "900 K": -37}, "overlap_of_these_bands_eV": 0.4}, "ground_state": {"method": "r²SCAN", "program": "dft", "energy_above_hull_meV_per_atom": 220, "magnetic_order": "none"}, "notes_on_the_results": {"notes": ["The undoped crystal's own electrons and holes change the coefficient by 10 μV/K or more up to 10²⁰ per cm³ at 300 K, up to 10²¹ at 600 K and up to 10²¹ at 900 K, and the second set's often at heavier doping and lower temperature too. Those values, of which some even have their sign reversed, hang on the overlap, and on giving electrons and holes the same relaxation time. r²SCAN can close a real gap. HSE06 gives these bands no gap.", "The bands have an overlap of 0.40 eV, against an overlap of 0.37 eV without spin–orbit coupling. A narrow gap or an overlap can change much with the method, and these results with it.", "Within 0.3 eV of their bottom, the conduction bands have minima at a point near k = (0, 0.1, 0) (2 valleys, in one spin–orbit branch), at a point near k = (0, 0.12, 0) (2 valleys, in one spin–orbit branch, 0.02 eV higher) and at Γ (one valley, 0.17 eV higher). Here k is in the reciprocal axes of the conventional cell. Valleys with a barrier of under 15 meV between them count as one. Where the coupling parts the spins, a valley that is named for a point may lie beside it.", "If the real crystal has a gap, even HSE06 may leave it too narrow or closed, since the structure was relaxed without one, which can move the bonds that set it.", "The undoped values hang on the overlap, and the coefficient above all on the assumption that electrons and holes have the same relaxation time. At 300, 600 and 900 K the two sets disagree even in its sign, so the bands alone don't settle it.", "The highest power factor is sought among the dopings of 10¹⁷ to 10²¹ per cm³ that give the coefficient the carriers' own sign, and leave the Fermi level within 0.5 eV of the overlap. At 300, 600 and 900 K it is still rising at one of those limits. At 300, 600 and 900 K its coefficient is under 100 μV/K in size, so the carriers' own conduction of heat would leave a poor thermoelectric.", "The remaining notes are on the crystal's structure and ground state.", "Another structure of this formula, one built by analogy with a form of PtSiTe, in space group Pbca, lies 84 meV per atom below the crystal."]}, "run_times": {"this_property": ["r²SCAN+SOC single point with band energies, 7 runs (12 atoms, 250 k-points): from 29 s (bands at 45 k-points) to 2.0 min (bands at 129 k-points) on 16 vCPUs, summing to 9.1 min.", "BoltzTraP2, band interpolation and Boltzmann transport (12 atoms, 24 bands, 791 irreducible k-points): 29 s on 4 vCPUs (Intel Xeon).", "BoltzTraP2, band interpolation and search for valleys (12 atoms, 24 bands, 791 irreducible k-points): 19 s on 4 vCPUs (Intel Xeon).", "Together these used 2.5 vCPU-hours."]}}